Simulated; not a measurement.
{"formula": "SrTeO4", "space_group": "Pbcn", "property": "Seebeck coefficient against doping and temperature", "of": {"carriers": "electrons"}, "method": {"name": "Boltzmann equation at a constant relaxation time, on HSE06's bands with spin–orbit coupling, as our own script fitted them to its levels and r²SCAN's", "program": "The DFT code and BoltzTraP2 26.3.1", "known_error": "In our only tests with gaps over 1 eV in r²SCAN, on three oxides and TiCoSb, whose gaps reach 2.2 eV, it fell short of all 14 measured coefficients, typically by a third. Our checks add no k-points between the lines that a note describes, so a value can occasionally be off by several times what they show, above all where many bands cross near an edge, as in a supercell."}, "notes": ["Each mass is that of one parabolic band with as many electrons and the same conductivity or Seebeck coefficient.", "The values without an axis are for grains of all orientations side by side.", "While one sign of carrier conducts, the coefficient depends on how the relaxation time changes with energy, and not on its length. The second set of values has scattering in proportion to the density of states, which in doped crystals missed measurements by more, nearly always falling short, and sometimes had the wrong sign.", "The highest power factor is sought among the dopings of 10¹⁷ to 10²¹ per cm³ that give the coefficient the carriers' own sign, and leave the Fermi level within 0.5 eV of the gap.", "Doping only moves the Fermi level in the static crystal's bands, which is crude at 10²¹ per cm³. Phonon drag and polarons are left out, and whether the crystal can be so doped or so heated isn't calculated.", "The remaining notes are on the crystal's structure and ground state.", "The gap in r²SCAN is typically 20 to 30% too narrow, by our tests."], "caution": "Some of these results are doubtful; see the notes after them.", "structure": {"cell": {"a": 5.6, "b": 13.15, "c": 5.03}, "sites": [["Sr", "4c", 0, 0.1664, 0.25], ["Te", "4c", 0, 0.4302, 0.25], ["O", "8d", 0.1874, 0.4577, 0.5724], ["O", "8d", 0.2143, 0.3333, 0.1314]], "relaxed_in": "r²SCAN", "starting_structure": "a measured one from the Crystallography Open Database"}, "values": {"net_doping_per_cm3": [1e+18, 1e+19, 1e+20, 1e+21], "seebeck_coefficient_microvolt_per_K": {"300 K": [-414, -223, -75, null], "600 K": [-506, -310, -135, null], "900 K": [-561, -364, -179, -49]}, "seebeck_coefficient_with_scattering_by_density_of_states_microvolt_per_K": {"300 K": [-367, -178, -45, null], "600 K": [-454, -259, -90, null], "900 K": [-504, -308, -125, 4]}, "seebeck_coefficient_by_axis_microvolt_per_K": {"a": {"300 K": [-414, -222, -74, null], "600 K": [-505, -309, -132, null], "900 K": [-558, -361, -175, -42]}, "b": {"300 K": [-414, -223, -75, null], "600 K": [-507, -311, -135, null], "900 K": [-561, -364, -178, -37]}, "c": {"300 K": [-414, -223, -75, null], "600 K": [-507, -311, -136, null], "900 K": [-563, -366, -182, -63]}}, "conductivity_over_relaxation_time_1e18_per_ohm_m_s": {"300 K": [0.051, 0.5, 4.7, null], "600 K": [0.048, 0.47, 4.5, null], "900 K": [0.045, 0.44, 4.2, 28]}, "conductivity_over_relaxation_time_by_axis_1e18_per_ohm_m_s": {"a": {"300 K": [0.041, 0.4, 3.7, null], "600 K": [0.038, 0.38, 3.5, null], "900 K": [0.035, 0.35, 3.3, 20]}, "b": {"300 K": [0.054, 0.53, 5.0, null], "600 K": [0.051, 0.51, 4.8, null], "900 K": [0.048, 0.47, 4.5, 28]}, "c": {"300 K": [0.057, 0.57, 5.3, null], "600 K": [0.054, 0.54, 5.1, null], "900 K": [0.051, 0.51, 4.8, 35]}}, "fermi_level_above_the_conduction_band_bottom_eV": {"300 K": [-0.06, 0.01, 0.13, null], "600 K": [-0.17, -0.05, 0.12, null], "900 K": [-0.31, -0.13, 0.08, 0.49]}, "conductivity_mass_in_electron_masses": {"300 K": [0.56, 0.56, 0.6, null], "600 K": [0.59, 0.59, 0.63, null], "900 K": [0.63, 0.64, 0.67, 1.0]}, "seebeck_mass_in_electron_masses": {"300 K": [0.54, 0.54, 0.56, null], "600 K": [0.55, 0.55, 0.57, null], "900 K": [0.56, 0.56, 0.57, 0.55]}, "highest_power_factor_over_relaxation_time_1e10_W_per_m_K2_s": {"300 K": 3.0, "600 K": 8.1, "900 K": 14}, "doping_at_that_power_factor_per_cm3": {"300 K": 3e+19, "600 K": 1e+20, "900 K": 2e+20}, "seebeck_coefficient_at_that_power_factor_microvolt_per_K": {"300 K": -134, "600 K": -137, "900 K": -146}, "gap_of_these_bands_eV": 4.33}, "ground_state": {"method": "r²SCAN", "program": "dft", "energy_above_hull_meV_per_atom": 0, "magnetic_order": "none"}, "notes_on_the_results": {"notes": ["The bands are r²SCAN's, corrected by a fit to HSE06's own levels at 36 k-points. Near the edges the fit misses a point that is left out of it by about 4 meV, on average.", "The bands have a gap of 4.33 eV, against a gap of 3.19 eV in r²SCAN with spin–orbit coupling.", "The sums count the calculated bands' states within 1.2 eV of the band edges, with BoltzTraP2's limit on the Fermi function's argument (fd._FD_XMAX) set to 60. For the second set, our script finds the mean squared velocity at each energy in bins of 0.005 meV, on up to eight randomly shifted k-meshes.", "BoltzTraP2 interpolated the bands from 450 k-points that symmetry leaves distinct, and misses further points near the edges by about 2 meV. The crystal's lattice planes lie up to 13.2 Å apart, so each k-point near a band edge was put on a line of 16 across the zone, at right angles to those planes. As a check, the sums were repeated with lines of half as many, and with a Fourier series that is smoother from one line to the next, each time with other random shifts. That changes the given tables of Seebeck coefficients and conductivities by 5% or less, with a coefficient's size taken as at least 86 μV/K and at most 500.", "A null Seebeck coefficient at one doping is where the Fermi level would lie over 0.5 eV beyond the gap, which wasn't calculated."]}, "run_times": {"this_property": ["r²SCAN+SOC single point with band energies, 10 runs (24 atoms, 24 k-points): from 26 s (bands at 6 k-points) to 2.7 min (bands at 70 k-points) on 16 vCPUs, summing to 15 min.", "Gaussian-process model of a hybrid's correction to the bands, 3 runs: 1 to 2 s each on 4 vCPUs (AMD EPYC), summing to 4 s.", "HSE06+SOC single point with band energies, 4 runs (24 atoms, 12 k-points, light settings): from 91 s (bands at 6 k-points) to 3.0 min (bands at 9 k-points) on 32 vCPUs, summing to 8.2 min.", "BoltzTraP2, band interpolation and Boltzmann transport, 3 runs (24 atoms, 19 bands): from 17 s (245 irreducible k-points) to 22 s (450 irreducible k-points) on 4 vCPUs (AMD EPYC), summing to 59 s.", "Together these used 8.5 vCPU-hours."]}}